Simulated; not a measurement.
{"formula": "Pa3NpN7", "space_group": "Cmcm", "property": "effective masses", "method": {"name": "r²SCAN without spin–orbit coupling or phonons, as the bare bands' conductivity masses, averaged over each edge's carriers at 300 K", "program": "The DFT code and BoltzTraP2 26.3.1"}, "notes": ["A carrier's mass is the harmonic mean over directions.", "The distance to the next band is the least at one k-point, among the states within 0.1 eV of the edge.", "A density-of-states mass is that of one band with both spins which would hold as many carriers.", "The moments are held in their order, which a real crystal may have lost at 300 K. Another order, even of nearly the same energy, can halve or double a heavy mass.", "Values are capped at 50 mₑ. A heavier mass is only rough, and the interpolation's noise can make it far too light.", "In reality an actinide's 5f bands are much changed by spin–orbit coupling and by correlation, which are left out, so the figures for any edge that is made of them are only a rough guide.", "Coordinates of k are in the reciprocal axes of the conventional cell.", "The remaining notes are on the crystal's structure and ground state.", "Few compounds of Pa have been made, so a missing competing phase is likelier than usual.", "A partly filled 5f shell has several states in r²SCAN, and a calculation can end in one that is up to 0.1 eV per atom above the lowest, with another gap and another ranking of the magnetic orders.", "The ground state's moments on neptunium are the spins alone, without the orbital moments that spin–orbit coupling brings. The real moments on neptunium, and their order, may be quite different, or they may vanish.", "r²SCAN puts the filled 5f levels of neptunium too high and the empty ones too low, so the real gap may be much wider than r²SCAN's.", "With spin–orbit coupling a gap in r²SCAN is usually too narrow, so it needn't be nearer the real one than the gap without.", "r²SCAN can choose the wrong magnetic order, or give one to a crystal that really has none."], "caution": "Some of these results are doubtful; see the notes after them.", "structure": {"cell": {"a": 7.574, "b": 10.757, "c": 7.59}, "sites": [["Pa", "4a", 0, 0, 0], ["Pa", "8g", 0.2347, 0.2613, 0.25], ["Np", "4b", 0, 0.5, 0], ["N", "4c", 0, 0.1346, 0.25], ["N", "4c", 0, 0.4072, 0.25], ["N", "4c", 0, 0.8716, 0.25], ["N", "16h", 0.2188, 0.3755, 0.5241]], "relaxed_in": "r²SCAN", "starting_structure": "a calculated one from the Alexandria database"}, "values": {"electron_mass_mₑ": 3.3, "electron_masses_by_direction_mₑ": {"along c": 2.1, "along b": 3.5, "along a": 6.3}, "electron_density_of_states_mass_mₑ": 3.2, "effective_density_of_conduction_states_at_300_K_per_cm3": 1.4e+20, "conduction_bottom_at": "zone-boundary point k = (0, 1, 0)", "distance_to_the_next_conduction_band_of_its_spin_eV": 0.0, "distance_to_the_conduction_bottom_of_the_other_spin_eV": 0.17, "hole_mass_mₑ": 23, "hole_masses_by_direction_mₑ": {"along c": 10, "along a": "over 50", "along b": "over 50"}, "hole_density_of_states_mass_mₑ": 11, "effective_density_of_valence_states_at_300_K_per_cm3": 9.5e+20, "valence_top_at": "near k = (0, 0.59, 0)", "distance_to_the_next_valence_band_of_its_spin_eV": 0.0, "distance_to_the_valence_top_of_the_other_spin_eV": 0.15}, "ground_state": {"method": "r²SCAN", "program": "dft", "energy_above_hull_meV_per_atom": 6, "magnetic_order": "ferromagnetic", "kind_of_order_is_decided_in_this_method": false}, "notes_on_the_results": {"notes": ["The valence band comes within 0.02 eV of its top at the zone-boundary point k = (0, 1, 0) too.", "Holes, whose edge lies at a point near k = (0, 0.59, 0): 10.2 mₑ along c, 51 along a and 75 along b, with a harmonic mean of 22.9. Their band comes within 0.02 eV of that edge at the zone-boundary point k = (0, 1, 0), where the gap counts as direct. Their density-of-states mass, that of one band with both spins which would hold as many carriers as all their valleys do, is 11.3 mₑ. At the edge's own wavevector, the next band of its spin lies 0.12 eV lower. Among the states within 0.1 eV of the edge, that vertical distance falls to zero. The other spin's edge lies about 0.15 eV lower.", "The remaining notes are on the crystal's structure and ground state.", "The magnetic order is undecided, since the lowest states are too close to rank with confidence."], "on_the_method": {"known_error": "We have no test on magnets or on bands as narrow as its electrons' and holes', whose masses depend strongly on the functional, and whose real carriers often hop as small polarons."}}, "run_times": {"this_property": ["r²SCAN single point with band energies, 6 runs (22 atoms, 180 k-points, spin-polarised): from 40 s (bands at 1 k-point) to 2.5 min (bands at 246 k-points) on 16 vCPUs, summing to 9.6 min.", "BoltzTraP2, band interpolation and Boltzmann transport (22 atoms, 21 bands, 426 irreducible k-points): 8 s on 4 vCPUs (AMD EPYC).", "Together these used 2.6 vCPU-hours."]}}